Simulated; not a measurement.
{"material": "amorphous MgAl₂O₄", "defect": "interstitial Li", "method": "These results are calculated by density functional theory, in the hybrid HSE06 unless a key names another functional. The film is modelled by 6 periodic cells, with no surface, which were chosen from 8 for a low energy and a wide gap. First the learned potential PET-MAD-S 1.6 quenched them from the melt at about 60 K/ps, with springs to keep hot anions from pairing. r²SCAN then aged each by keeping whichever of over 100 local disturbances lowered it, and r²SCAN+rVV10 relaxed it to zero stress. Plain r²SCAN then relaxed its atoms once more. Each site is a random hollow of a cell. The film only relaxes about the defect, and isn't melted or annealed with it, so an impurity that was there during growth may be bonded otherwise. The search can move the defect by a bond or more, and to another place at each charge. Our plane-wave PAW DFT code relaxed each charge at fixed volume and spin, first in r²SCAN (500 eV) from distorted starts and from the neighbouring charges' structures, and then in HSE06 (450 eV) from the best of those, at the k-point (¼, ¼, ¼), with Γ too for the band edges. Spin–orbit coupling and zero-point motion are left out. Charged cells have Kumagai and Oba's correction, and vertical levels that of Gake et al., both in our own code, with the film's dielectric constants from perturbation theory in r²SCAN, at Γ in one to three of its cells.", "known_error": "In our tests, mostly on vacancies, H and main-group guests in oxides and nitrides, a site's thermodynamic level in HSE06 moved by 0.05 eV in VASP at the same structures (root mean square), by 0.2 in a cell four times as large, and by 0.2 with 60% more starts, which moved a mean of six sites by 0.1. Most hardly moved, and a few by 1 eV or more. Those starts moved HSE06's vertical levels by 0.4 eV, and formation energies in both HSE06 and r²SCAN by 0.2, apart from two sites in Si₃N₄. Where we compared them, HSE06's gaps of such cells lay from about 1.5 eV under measured ones (SiO₂ and AlN) to about 1 over (Nb₂O₅), so whether a level near an edge is in a real film's gap isn't settled.", "check_against_measurements": "In HSE06, eleven vertical levels in amorphous oxides were 0.9 eV from measured absorption, photoemission and detrapping energies (root mean square), which misses our bar of 0.6, though an absorption also has the attraction that these leave out. The error in a change was 1.2 eV, against 2.1 for predicting none. HSE06's thermodynamic levels in two silicate glasses failed against redox potentials in melts: under 80% of pairs were in order, and changes were worse than predicting none. A melt compensates each charge and these cells don't, and the errors follow the defect's charge, by about 1 eV for each unit.", "definitions": "A level is the Fermi level at which two relaxed charges are equal in energy, whatever barrier lies between them. A vertical level keeps the atoms of its first charge, and has no attraction between electron and hole. Each method's edges are its own highest filled and lowest empty levels of the same cell with nothing added. They can be tail states, and they and the film's own traps can lie on the miscoordinated atoms that a fast quench leaves. U is the level at which a charge gains an electron less that at which it loses one. It is given only at sites where every carrier is on or beside the defect, and the spin on the Li changes in both steps with no bond between anions made or broken, so its mean needn't be the difference of the mean levels. A carrier counts as spread if under about half of it lies in a sphere of 15 atoms' volume. So small a cell can't hold a shallow, hydrogen-like state. A state with no unpaired electron is spin-restricted. Each method has its own state of each charge, which is the lowest that it found, except that one with a spread carrier has to be 0.7 eV lower to count, and one with a carrier trapped elsewhere 0.5 eV. Charges that weren't tried can be lower, as the film itself can trap further carriers. A bond is any contact within 0.45 Å of the covalent radii's sum that no third atom bridges at over 80°. Formation energies have the Fermi level at the method's own valence edge, and exchange atoms with bcc Li. They leave out what the glass itself gained, where undoing the defect shows a gain. If the Li held all the change, its formal valence would be the charge. An atom's spin or share is that in its Voronoi cell.", "charges_tried": ["+1", "0"], "site": "5 of 6", "place_angstrom": [5.01, 5.46, 4.49], "the_host_cells_atoms_by_number_of_bonds_in_r2scan": {"Al": {"4": 20, "5": 8, "6": 2}, "Mg": {"4": 2, "5": 10, "6": 3}, "O": {"2": 1, "3": 31, "4": 27, "5": 1}}, "structure_before_relaxing_made_from_the_r2scan_host": {"lattice_angstrom": [[10.273, 0.013, -0.194], [0.013, 10.474, -0.125], [-0.193, -0.126, 10.671]], "positions_angstrom": {"Al1": [0.0, 4.63, 5.77], "Al2": [-0.74, 8.29, 9.81], "Al3": [2.14, 2.19, 1.51], "Al4": [6.26, 0.18, 3.02], "Al5": [10.37, 5.87, 7.88], "Al6": [6.32, 7.61, 3.11], "Al7": [8.72, 0.2, 7.76], "Al8": [4.37, 4.16, 2.86], "Al9": [6.76, 8.3, 8.39], "Al10": [1.55, 3.83, 8.98], "Al11": [5.76, 2.62, 5.35], "Al12": [2.84, 1.79, 7.32], "Al13": [0.47, 4.34, 3.22], "Al14": [10.03, 9.59, 5.13], "Al15": [5.67, 7.75, 0.19], "Al16": [7.42, 4.69, 3.81], "Al17": [0.39, 2.0, 6.72], "Al18": [4.22, 7.07, 7.0], "Al19": [1.99, 5.23, 0.73], "Al20": [8.89, 7.08, 4.88], "Al21": [1.87, 9.85, 3.3], "Al22": [3.37, 7.09, 2.07], "Al23": [8.21, 9.26, 1.19], "Al24": [4.04, 2.25, 9.88], "Al25": [7.39, 5.6, 9.56], "Al26": [3.21, 9.49, 5.88], "Al27": [6.65, 3.67, 0.79], "Al28": [2.37, 7.4, 9.91], "Al29": [8.36, 1.2, 10.35], "Al30": [5.61, 0.79, 7.33], "Mg31": [6.28, 5.41, 6.61], "Mg32": [3.41, 10.07, 0.82], "Mg33": [1.05, 0.64, 9.88], "Mg34": [7.96, 3.09, 7.39], "Mg35": [3.9, 9.6, 8.66], "Mg36": [5.98, 0.21, 10.63], "Mg37": [9.9, 3.89, 0.16], "Mg38": [1.71, 7.2, 4.77], "Mg39": [6.58, 9.02, 5.76], "Mg40": [1.33, 8.95, 7.93], "Mg41": [2.93, 4.34, 5.94], "Mg42": [3.59, 1.8, 4.21], "Mg43": [4.37, 4.91, 9.1], "Mg44": [9.98, 1.05, 2.37], "Mg45": [0.39, 7.25, 2.09], "O46": [5.7, 1.5, 4.0], "O47": [10.15, 7.26, 3.76], "O48": [1.33, 4.84, 7.26], "O49": [9.46, 6.09, 6.3], "O50": [1.82, 7.02, 0.8], "O51": [4.99, 0.96, 9.04], "O52": [2.54, 5.44, 9.72], "O53": [7.84, 9.97, 10.31], "O54": [6.24, 9.16, 3.88], "O55": [4.87, 9.74, 6.64], "O56": [8.09, 7.31, 9.12], "O57": [8.47, 1.66, 8.68], "O58": [9.7, 8.46, 0.71], "O59": [0.56, 7.33, 8.94], "O60": [0.38, 5.21, 1.72], "O61": [7.21, 9.8, 7.57], "O62": [4.3, 3.75, 4.61], "O63": [-0.16, 4.63, 9.3], "O64": [9.19, 4.47, 3.9], "O65": [2.23, 8.13, 3.03], "O66": [3.18, 5.26, 2.06], "O67": [3.04, 1.4, 0.02], "O68": [9.75, 0.51, 6.35], "O69": [9.53, 3.25, 6.27], "O70": [-0.35, 9.75, 8.82], "O71": [7.2, 2.04, 0.5], "O72": [3.58, 2.65, 2.39], "O73": [1.2, 8.77, 5.97], "O74": [5.58, 8.85, 9.58], "O75": [4.86, 6.79, 2.92], "O76": [3.26, 3.12, 8.54], "O77": [2.59, 0.02, 7.49], "O78": [5.27, 10.39, 1.46], "O79": [1.7, 3.54, 0.2], "O80": [7.38, 6.5, 4.08], "O81": [0.81, 2.7, 2.74], "O82": [6.86, 1.73, 6.55], "O83": [6.26, 4.2, 2.49], "O84": [1.39, 5.01, 4.65], "O85": [1.92, 0.38, 2.01], "O86": [6.06, 7.38, 7.02], "O87": [0.24, 10.21, 3.8], "O88": [3.47, 7.71, 5.59], "O89": [10.11, 1.62, 0.37], "O90": [4.01, 7.94, 0.6], "O91": [4.95, 3.56, 10.54], "O92": [1.08, 2.06, 8.36], "O93": [7.18, 4.68, 8.12], "O94": [6.96, 7.98, 1.43], "O95": [2.16, 9.3, 9.86], "O96": [4.42, 1.91, 6.47], "O97": [6.82, 4.07, 5.32], "O98": [4.34, 5.33, 7.08], "O99": [3.04, -0.04, 4.55], "O100": [5.75, 6.18, 9.93], "O101": [3.27, 7.72, 8.31], "O102": [1.92, 2.39, 5.91], "O103": [8.03, 0.1, 2.45], "O104": [8.56, 8.67, 5.49], "O105": [8.01, 4.65, 0.22], "Li106": [5.01, 5.46, 4.49]}}, "gap_in_hse06_ev": 5.15, "gap_in_r2scan_ev": 4.05, "levels": [{"charges": "+1/0", "above_valence_edge_in_hse06_ev": 5.42, "below_conduction_edge_in_hse06_ev": -0.27, "above_valence_edge_in_r2scan_ev": 4.56, "notes_on_hse06": ["Here it lies above the conduction edge, so charge 0 is at best metastable."]}], "vertical_levels": [{"from_charge": "0", "to_charge": "+1", "above_valence_edge_in_hse06_ev": 3.74, "below_conduction_edge_in_hse06_ev": 1.41}], "states_in_hse06": [{"charge": "+1", "unpaired_electrons": 0, "lowest_of_the_charges_tried_at_fermi_levels": "throughout the gap", "formation_energy_in_r2scan_ev": -3.56, "correction_included_in_hse06_ev": 0.27, "bonds_of_the_added_Li": "O at 1.80, O at 1.96, O at 2.17, Mg at 3.01 Å", "unpaired_electrons_tried_in_either_method": [0], "starts": {"HSE06": 2, "r²SCAN": 7}, "largest_force_ev_per_angstrom": 0.01, "relaxed_positions_of_atoms_that_moved_over_0.15_angstrom": {"O62": [4.26, 3.98, 4.56], "O75": [4.82, 6.94, 3.02], "Li106": [4.36, 6.14, 4.56]}}, {"charge": "0", "unpaired_electrons": 1, "carriers": "on or beside the defect", "formation_energy_in_r2scan_ev": 1.01, "bonds_of_the_added_Li": "O at 1.76, O at 1.84, Mg at 2.83 Å", "atoms_with_most_spin": [{"atom": "Mg38", "spin": 0.22, "from_the_added_atom_angstrom": 2.7, "bonds": "O at 2.00, O at 2.01, O at 2.08, O at 2.20, O at 2.51 Å"}, {"atom": "Li106", "spin": 0.17}, {"atom": "Mg41", "spin": 0.15, "from_the_added_atom_angstrom": 2.8, "bonds": "O at 2.05, O at 2.05, O at 2.09, O at 2.20, O at 2.31, Li at 2.83 Å"}], "other_minima": [{"uncorrected_energy_over_this_in_hse06_ev": -0.43, "unpaired_electrons": 1, "carriers": "some trapped elsewhere in the film"}], "unpaired_electrons_tried_in_either_method": [1], "starts": {"HSE06": 2, "r²SCAN": 16}, "largest_force_ev_per_angstrom": 0.03, "relaxed_positions_of_atoms_that_moved_over_0.15_angstrom": {"Al1": [-0.13, 4.57, 5.72], "Al3": [2.0, 2.14, 1.47], "Al8": [4.31, 4.03, 2.79], "Al13": [0.32, 4.26, 3.19], "Mg41": [2.81, 4.45, 5.88], "Mg42": [3.43, 1.87, 4.31], "O64": [9.04, 4.47, 3.85], "O72": [3.4, 2.6, 2.43], "O75": [4.85, 6.97, 2.95], "O81": [0.62, 2.66, 2.65], "O84": [1.22, 4.75, 4.61], "O88": [3.68, 7.84, 5.59], "O97": [6.71, 4.19, 5.31], "Li106": [4.29, 6.45, 4.54]}}]}